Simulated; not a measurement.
{"formula": "K3SiF7", "space_group": "P4/mbm", "property": "infrared spectrum", "method": {"name": "r²SCAN, from the harmonic vibrations at Γ and the Born charges", "program": "dft", "known_error": "In our tests of r²SCAN on 200 measured infrared and Raman lines of 41 crystals, half of the frequencies were within 1.6% and nine in ten within 7%, soft ones worst, but no intensity was compared with a measurement."}, "notes": ["By symmetry, the optical modes are 4A1g + 3B1g + 4B2g + 5Eg, seen in Raman spectra alone; 6A2u + 12Eu, seen in infrared spectra alone; and 3A1u + 3A2g + 5B1u + B2u, seen in neither.", "Only a few kinds of bond are examined in naming a mode's motion, so it may also stretch others.", "The lines are at their harmonic, transverse frequencies. Stability away from Γ wasn't calculated. Intensities are areas, averaged over directions and for a mole of the formula as it's written. A relative one has the largest as 100, and is null where symmetry forbids the line. Brackets give the direction of the field that is absorbed. Only the main shares of the kinetic energy are given.", "The remaining notes are on the crystal's structure and ground state.", "The gap of a halide in r²SCAN is typically 25 to 35% too narrow, by our tests."], "caution": "Some of these results are doubtful; see the notes after them.", "values": {"infrared_active_lines": 18, "strongest_line_cm-1": 724, "its_intensity_km_per_mol": 1092, "total_intensity_km_per_mol": 2635, "highest_polar_longitudinal_frequency_cm-1": 800, "lines": [{"frequency_cm-1": 21, "symmetry": "A2g", "relative_intensity": null, "raman_active": false, "kinetic_energy": "F 100%", "motion": "turns SiF₆ groups"}, {"frequency_cm-1": 48, "symmetry": "B1g", "relative_intensity": null, "raman_active": true, "kinetic_energy": "F 89%", "motion": "turns SiF₆ groups"}, {"frequency_cm-1": 69, "symmetry": "Eu (⊥ c)", "relative_intensity": 8, "raman_active": false, "kinetic_energy": "K 69%, F 26%"}, {"frequency_cm-1": 71, "symmetry": "Eg", "relative_intensity": null, "raman_active": true, "kinetic_energy": "F 98%", "motion": "turns SiF₆ groups"}, {"frequency_cm-1": 83, "symmetry": "Eu (⊥ c)", "relative_intensity": 2, "raman_active": false, "kinetic_energy": "K 93%"}, {"frequency_cm-1": 89, "symmetry": "B1g", "relative_intensity": null, "raman_active": true, "kinetic_energy": "K 89%"}, {"frequency_cm-1": 94, "symmetry": "A1u", "relative_intensity": null, "raman_active": false, "kinetic_energy": "K 91%"}, {"frequency_cm-1": 101, "symmetry": "B1u", "relative_intensity": null, "raman_active": false, "kinetic_energy": "F 64%, K 22%", "motion": "shifts SiF₆ groups"}, {"frequency_cm-1": 101, "symmetry": "A2u (∥ c)", "relative_intensity": 4, "raman_active": false, "kinetic_energy": "K 75%, F 20%"}, {"frequency_cm-1": 107, "symmetry": "Eg", "relative_intensity": null, "raman_active": true, "kinetic_energy": "F 96%", "motion": "turns SiF₆ groups"}, {"frequency_cm-1": 113, "symmetry": "Eu (⊥ c)", "relative_intensity": 0, "raman_active": false, "kinetic_energy": "F 64%, K 22%", "motion": "shifts SiF₆ groups"}, {"frequency_cm-1": 114, "symmetry": "Eu (⊥ c)", "relative_intensity": 4, "raman_active": false, "kinetic_energy": "K 81%"}, {"frequency_cm-1": 136, "symmetry": "A1u", "relative_intensity": null, "raman_active": false, "kinetic_energy": "F 91%"}, {"frequency_cm-1": 137, "symmetry": "A2u (∥ c)", "relative_intensity": 5, "raman_active": false, "kinetic_energy": "F 90%"}, {"frequency_cm-1": 137, "symmetry": "A1g", "relative_intensity": null, "raman_active": true, "kinetic_energy": "K 100%"}, {"frequency_cm-1": 147, "symmetry": "A2g", "relative_intensity": null, "raman_active": false, "kinetic_energy": "K 100%"}, {"frequency_cm-1": 149, "symmetry": "Eu (⊥ c)", "relative_intensity": 2, "raman_active": false, "kinetic_energy": "F 75%, K 23%"}, {"frequency_cm-1": 151, "symmetry": "Eg", "relative_intensity": null, "raman_active": true, "kinetic_energy": "K 94%"}, {"frequency_cm-1": 153, "symmetry": "B1u", "relative_intensity": null, "raman_active": false, "kinetic_energy": "K 78%, F 19%"}, {"frequency_cm-1": 162, "symmetry": "Eu (⊥ c)", "relative_intensity": 25, "raman_active": false, "kinetic_energy": "K 64%, F 35%"}, {"frequency_cm-1": 179, "symmetry": "A2u (∥ c)", "relative_intensity": 15, "raman_active": false, "kinetic_energy": "K 73%, F 26%"}, {"frequency_cm-1": 180, "symmetry": "Eu (⊥ c)", "relative_intensity": 0, "raman_active": false, "kinetic_energy": "F 93%"}, {"frequency_cm-1": 182, "symmetry": "B2g", "relative_intensity": null, "raman_active": true, "kinetic_energy": "K 100%"}, {"frequency_cm-1": 254, "symmetry": "B2u", "relative_intensity": null, "raman_active": false, "kinetic_energy": "F 100%", "motion": "bends SiF₆ groups"}, {"frequency_cm-1": 257, "symmetry": "A1u", "relative_intensity": null, "raman_active": false, "kinetic_energy": "F 100%", "motion": "bends SiF₆ groups"}, {"frequency_cm-1": 259, "symmetry": "Eu (⊥ c)", "relative_intensity": 0, "raman_active": false, "kinetic_energy": "F 99%", "motion": "bends SiF₆ groups"}, {"frequency_cm-1": 274, "symmetry": "B1u", "relative_intensity": null, "raman_active": false, "kinetic_energy": "F 100%", "motion": "bends SiF₆ groups"}, {"frequency_cm-1": 290, "symmetry": "A2u (∥ c)", "relative_intensity": 0, "raman_active": false, "kinetic_energy": "F 99%", "motion": "bends SiF₆ groups"}, {"frequency_cm-1": 392, "symmetry": "B1g", "relative_intensity": null, "raman_active": true, "kinetic_energy": "F 100%", "motion": "bends SiF₆ groups"}, {"frequency_cm-1": 398, "symmetry": "B2g", "relative_intensity": null, "raman_active": true, "kinetic_energy": "F 100%", "motion": "bends SiF₆ groups"}, {"frequency_cm-1": 401, "symmetry": "A1g", "relative_intensity": null, "raman_active": true, "kinetic_energy": "F 100%", "motion": "bends SiF₆ groups"}, {"frequency_cm-1": 402, "symmetry": "Eg", "relative_intensity": null, "raman_active": true, "kinetic_energy": "F 100%", "motion": "bends SiF₆ groups"}, {"frequency_cm-1": 402, "symmetry": "A2g", "relative_intensity": null, "raman_active": false, "kinetic_energy": "F 100%", "motion": "bends SiF₆ groups"}, {"frequency_cm-1": 474, "symmetry": "Eu (⊥ c)", "relative_intensity": 7, "raman_active": false, "kinetic_energy": "F 81%, Si 19%", "motion": "bends SiF₆ groups"}, {"frequency_cm-1": 479, "symmetry": "Eu (⊥ c)", "relative_intensity": 5, "raman_active": false, "kinetic_energy": "F 82%, Si 18%", "motion": "bends SiF₆ groups"}, {"frequency_cm-1": 488, "symmetry": "Eg", "relative_intensity": null, "raman_active": true, "kinetic_energy": "F 100%", "motion": "stretches Si–F antisymmetrically"}, {"frequency_cm-1": 488, "symmetry": "A2u (∥ c)", "relative_intensity": 6, "raman_active": false, "kinetic_energy": "F 78%, Si 21%", "motion": "bends SiF₆ groups"}, {"frequency_cm-1": 489, "symmetry": "B1u", "relative_intensity": null, "raman_active": false, "kinetic_energy": "F 78%, Si 22%", "motion": "bends SiF₆ groups"}, {"frequency_cm-1": 496, "symmetry": "A1g", "relative_intensity": null, "raman_active": true, "kinetic_energy": "F 100%", "motion": "stretches Si–F antisymmetrically"}, {"frequency_cm-1": 521, "symmetry": "B2g", "relative_intensity": null, "raman_active": true, "kinetic_energy": "F 100%", "motion": "stretches Si–F antisymmetrically"}, {"frequency_cm-1": 663, "symmetry": "B2g", "relative_intensity": null, "raman_active": true, "kinetic_energy": "F 100%", "motion": "stretches Si–F symmetrically"}, {"frequency_cm-1": 665, "symmetry": "A1g", "relative_intensity": null, "raman_active": true, "kinetic_energy": "F 100%", "motion": "stretches Si–F symmetrically"}, {"frequency_cm-1": 724, "symmetry": "Eu (⊥ c)", "relative_intensity": 100, "raman_active": false, "kinetic_energy": "Si 60%, F 40%", "motion": "stretches Si–F antisymmetrically"}, {"frequency_cm-1": 727, "symmetry": "B1u", "relative_intensity": null, "raman_active": false, "kinetic_energy": "Si 60%, F 39%", "motion": "stretches Si–F antisymmetrically"}, {"frequency_cm-1": 729, "symmetry": "A2u (∥ c)", "relative_intensity": 55, "raman_active": false, "kinetic_energy": "Si 61%, F 39%", "motion": "stretches Si–F antisymmetrically"}, {"frequency_cm-1": 779, "symmetry": "Eu (⊥ c)", "relative_intensity": 2, "raman_active": false, "kinetic_energy": "Si 62%, F 38%", "motion": "stretches Si–F antisymmetrically"}]}, "structure": {"cell": {"a": 7.623, "c": 5.521}, "sites": [["K", "2a", 0, 0, 0], ["K", "4h", 0.1919, 0.6919, 0.5], ["Si", "2d", 0, 0.5, 0], ["F", "2b", 0, 0, 0.5], ["F", "4g", 0.1567, 0.6567, 0], ["F", "8k", 0.3899, 0.8899, 0.2191]], "relaxed_in": "r²SCAN", "starting_structure": "a calculated one from the Materials Project"}, "ground_state": {"method": "r²SCAN", "program": "dft", "energy_above_hull_meV_per_atom": 0, "magnetic_order": "none"}, "notes_on_the_results": {"notes": ["The Born charges, as means over directions and each element's atoms, are 1.18 for K, 3.40 for Si and −0.99 for F. A line's dipole needn't follow from the mean Born charges, since their principal values run from −1.36 to −0.77 for F.", "The lowest vibration at Γ, at 21 cm⁻¹, is too near zero to tell whether the crystal would distort."]}, "run_times": {"this_property": ["r²SCAN DFPT Γ-point phonons, permittivity and Born charges with their ground state (22 atoms, 36 k-points, further k-points of its own for the field's response): 22 s on 16 vCPUs (AMD EPYC)."]}}